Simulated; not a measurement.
{"formula": "Na4CeO4", "space_group": "C2/m", "property": "relaxed structure and formation energy", "method": {"name": "r²SCAN", "program": "dft", "known_error": "On oxides and halides in our tests, it missed measured formation enthalpies by 0.07 eV per atom and volumes by 1% on average. Its competing phases and elements may have used any of our builds. Put on one zero, their energies agreed within 0.13 meV per atom in nine of ten, but about one magnetic run in fifty ended in another state."}, "notes": ["A learned potential took the relaxation's first steps, and DFT finished it. No distortion of lower symmetry was looked for, except any that an order of spins or orbitals brings, so the crystal may be unstable against one.", "The hull is built from a list of measured and predicted phases of these elements, in the same method. Most of those were relaxed by a learned potential and then loosely by DFT, which in a few left the potential's cell as it was.", "A label such as Na1 counts that element's sites, in the structure's order.", "The formation energy is relative to bcc Na, fcc Ce and O₂ molecules.", "Our list of phases has no other structure of this formula, so none was compared.", "The gap in r²SCAN is typically 20 to 30% too narrow, by our tests."], "values": {"formation_energy_eV_per_atom": -2.224, "energy_above_hull_meV_per_atom": 10, "cohesive_energy_eV_per_atom": 4.41, "band_gap_eV": 2.54, "gap_is_direct": false, "least_direct_gap_eV": 2.58, "density_g_per_cm3": 3.55, "volume_Å3_per_atom": 15.4, "magnetic_order": "none", "dimensions_of_bonding": 3, "is_polar": false, "nearest_neighbours_Å": {"Ce–O": 2.2, "Na–O": 2.3}, "neighbours": {"Na1": "5 O (1 at 2.36, 2 at 2.41 and 2 at 2.55 Å) [NaO₅ square pyramid]", "Na2": "4 O (2 at 2.30 and 2 at 2.32 Å) [NaO₄, with angles of 88, 99, 104 and 162°]", "Ce": "6 O (2 at 2.20 and 4 at 2.33 Å) [CeO₆ octahedron, angles 82 to 98°]", "O1": "1 Ce at 2.20 Å and 5 Na (1 at 2.30, 2 at 2.32 and 2 at 2.41 Å)", "O2": "4 Na (1 at 2.30, 1 at 2.36 and 2 at 2.55 Å) and 2 Ce at 2.33 Å"}, "shortest_distances_of_other_pairs_Å": {"Na–Na": 2.85, "Na–Ce": 3.27, "Ce–Ce": 3.52}, "lowest_mixture_of_other_formulas": [{"formula": "Na2CeO3", "space_group": "C2/c", "share_of_atoms": 0.667, "formation_energy_eV_per_atom": -2.673, "structure_is_from": "the Materials Project"}, {"formula": "Na2O", "space_group": "Fm-3m", "share_of_atoms": 0.333, "formation_energy_eV_per_atom": -1.356, "structure_is_from": "the Materials Project"}], "energy_above_that_mixture_meV_per_atom": 10}, "structure": {"cell": {"a": 11.368, "b": 3.52, "c": 8.16, "beta": 121.89}, "sites": [["Na", "4i", 0.2049, 0, 0.8192], ["Na", "4i", 0.3653, 0, 0.6024], ["Ce", "2a", 0, 0, 0], ["O", "4i", 0.1996, 0, 0.2775], ["O", "4i", 0.4247, 0, 0.109]], "relaxed_in": "r²SCAN", "before_relaxation": {"source": "a calculated one from the Alexandria database", "space_group": "C2/m", "cell": {"a": 11.513, "b": 3.555, "c": 8.276, "beta": 122.14}, "sites": [["Na", "4i", 0.2052, 0, 0.8192], ["Na", "4i", 0.3654, 0, 0.6037], ["Ce", "2a", 0, 0, 0], ["O", "4i", 0.1995, 0, 0.2769], ["O", "4i", 0.4259, 0, 0.1069]]}}, "notes_on_the_results": {"notes": ["Through its 5 O, Na1 shares edges with 5 Na and 3 Ce, and corners with 7 Na (Na–O–Na 98 to 178°) and 2 Ce. Through its 4 O, Na2 shares edges with 3 Na and 2 Ce, and corners with 9 Na (Na–O–Na 98 to 178°) and 1 Ce. Through its 6 O, Ce shares edges with 10 Na and 2 Ce, and corners with 6 Na.", "The relaxed crystal is itself among the listed phases, one from Alexandria.", "No moments survive from a start with parallel spins.", "The band gap is indirect, from a point near k = (0, 0.17, 0) to the zone-boundary point k = (1, 0, −0.5). The least direct gap lies at Γ. Here k is in the reciprocal axes of the conventional cell."]}, "run_times": {"relaxation_and_ground_state": ["The learned potential PET-MAD, first guess at the structure, which DFT may not use (9 atoms): 13 s on 4 vCPUs (AMD EPYC).", "r²SCAN single point, 2 runs (9 atoms): 11 s (288 k-points) and 13 s (81 k-points, spin-polarised) on 4 vCPUs.", "r²SCAN relaxation (9 atoms, 81 k-points, 5 steps): 11 s on 4 vCPUs (Intel Xeon).", "r²SCAN single point with band energies, 2 runs (9 atoms, 81 k-points): 11 s (bands at 134 k-points) and 11 s (bands at 46 k-points) on 4 vCPUs.", "Together these used 4.7 vCPU-minutes."]}}